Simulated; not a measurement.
{"formula": "Sr2MgGa4Ge3", "space_group": "P-4m2", "property": "orbital make-up of the electronic states", "method": {"name": "r²SCAN, with Löwdin's projections of the states", "program": "our DFT code", "known_error": "In our tests on 61 crystals, our DFT code and VASP agreed within 0.05 eV on a centre and 1 point on a share nine times in ten, but another choice of orbitals often changes a share by 10 to 60% of itself, and typically moves a centre by 0.1 eV, or by 0.3 for an early metal's d and 0.7 for a metal's p."}, "notes": ["Our DFT code projects the states on free atoms' orbitals, made orthogonal by Löwdin's method, and our own script averages over energy, so counts and shares are approximate.", "A shell's centre is the mean energy of the middle 80% of its filled states, over all its element's atoms, and its marks are the means around their 10% and 90% points. Its count includes its share of the bonds, so a formally empty shell has one too.", "Energies are from the Fermi level, and states are counted down to −17 eV. A shell may have gaps between its marks, so its centre is a mean and needn't be a level. Weight in a distant band can pull a mark far out, and the centre too.", "Densities of states are of both spins, and are converged to about 5%, except beside narrow peaks and in dips. Those at the Fermi level are averaged over about 0.1 eV, so beside a steep edge they take in its tail.", "The rest of the states lies in shells that aren't named, such as most elements' outer s, or in no orbital, as between the atoms. Most metals' empty p shells aren't projected on, so their neighbours' counts and shares take in part of that weight.", "The empty d shell of Sr is projected on for the shares, and not for the counts.", "The d shell of Sr is wide enough to take in part of the neighbours' states, so its weight at the Fermi level can be too high."], "structure": {"cell": {"a": 4.457, "c": 11.292}, "sites": [["Sr", "2g", 0, 0.5, 0.2571], ["Mg", "1a", 0, 0, 0], ["Ga", "1c", 0.5, 0.5, 0.5], ["Ga", "1d", 0, 0, 0.5], ["Ga", "2g", 0, 0.5, 0.8592], ["Ge", "1b", 0.5, 0.5, 0], ["Ge", "2g", 0, 0.5, 0.6246]], "relaxed_in": "r²SCAN", "starting_structure": "a calculated one from the Alexandria database"}, "values": {"filled_shells": {"Ga 4s": {"electrons_per_atom": 1.3, "centre_eV": -6.24, "lower_mark_eV": -10.4, "upper_mark_eV": -1.2}, "Ga 4p": {"electrons_per_atom": 2.3, "centre_eV": -3.56, "lower_mark_eV": -9.5, "upper_mark_eV": -0.7}, "Ge 4s": {"electrons_per_atom": 1.4, "centre_eV": -8.61, "lower_mark_eV": -11.0, "upper_mark_eV": -2.6}, "Ge 4p": {"electrons_per_atom": 3.0, "centre_eV": -3.58, "lower_mark_eV": -7.2, "upper_mark_eV": -1.0}}, "states_at_the_fermi_level_per_eV_per_atom": 0.42, "mean_states_per_eV_per_atom_in_ranges_from_the_fermi_level": {"−1.5 to 0 eV": 0.31, "−0.3 to 0 eV": 0.5, "0 to 0.3 eV": 0.4, "0 to 1.5 eV": 0.39}, "shares_at_the_fermi_level_percent": {"Ga 4p": 27, "Ge 4p": 20, "Sr 4d": 20, "Ga 4s": 15, "Ge 4s": 11, "the rest": 6}, "states_at_the_fermi_level_per_eV_per_atom_of_its_element": {"Sr 4d": 0.43, "Ga 4s": 0.16, "Ga 4p": 0.29, "Ge 4s": 0.15, "Ge 4p": 0.29}}, "ground_state": {"method": "r²SCAN", "program": "our DFT code", "energy_above_hull_meV_per_atom": 139, "magnetic_order": "none"}, "notes_on_the_results": {"notes": ["Within 1.5 eV of the Fermi level the density of states, per eV and atom and averaged over about 0.1 eV, is highest (0.54) at −0.20 eV. Within 1.5 eV of the Fermi level it is lowest (0.22) at −0.50 eV."]}, "run_times": {"this_property": ["Our DFT code, r²SCAN single point with density of states, 2 runs (10 atoms, 256 k-points, 1,350-point k-mesh for the density of states): 24 to 27 s each on 16 vCPUs (AMD EPYC).", "Of these, the runs added for the analysis of the shells (methods run: r²SCAN) used 7.2 vCPU-minutes.", "Of these, the runs added for the analysis of the Fermi level (methods run: r²SCAN) used 6.4 vCPU-minutes.", "A calculation may also rest on runs that weren't added for it."]}}